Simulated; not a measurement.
{"formula": "Ca2NiNb2O8", "space_group": "C2/c", "property": "magnetic ordering temperature, exchange couplings and magnons", "method": {"name": "r²SCAN+U (U = 2.4 eV on Ni) fit to collinear orders' energies, with a classical Monte Carlo", "program": "The DFT code and UppASD 6.0.2", "known_error": "On oxides and fluorides with a U it was mostly too low, and came within a quarter of the measured ordering temperature for 7 of 9 in our first test but only 1 of 11 in a second, where it gave 0.1 to 2 times the measured one, and it was far too high for a ferromagnetic iodide."}, "notes": ["These values belong to the calculated collinear order, which may well not be the real one, and another order would have others.", "The couplings are from the energies of collinear orders, with the relaxed crystal held. 13 runs were made, in cells of up to 52 atoms. The k-meshes have 16 to 36 points.", "The model leaves out anisotropy, which can hold a collinear order against a small gain.", "The Curie–Weiss temperature is much rougher than an ordering temperature, and can have the wrong sign where couplings compete.", "A coupling's neighbours are the number of such pairs that an atom of its first site has, on average.", "With the same couplings, quantum spins S would have mean-field and Curie–Weiss temperatures (S + 1)/S times as large as these classical ones.", "With a U the couplings and magnons may still be too strong. Classical spins order too low, which can hide that in the temperature.", "The remaining notes are on the crystal's structure and ground state.", "In our tests on oxides of divalent Mn or Ni, the gap in r²SCAN with a U was mostly too narrow, by up to 1.8 eV.", "r²SCAN+U can choose the wrong magnetic order, or give one to a crystal that really has none."], "caution": "Some of these results are doubtful; see the notes after them.", "structure": {"cell": {"a": 18.664, "b": 6.181, "c": 5.432, "beta": 91.01}, "sites": [["Ca", "8f", 0.2073, 0.193, 0.2443], ["Ni", "4e", 0, 0.1348, 0.25], ["Nb", "8f", 0.1091, 0.3421, 0.7622], ["O", "8f", 0.0556, 0.1409, 0.5847], ["O", "8f", 0.0684, 0.3695, 0.0996], ["O", "8f", 0.1818, 0.4451, 0.5199], ["O", "8f", 0.1826, 0.1439, 0.8466]], "relaxed_in": "r²SCAN+U (U = 2.4 eV on Ni)", "starting_structure": "a calculated one from the Materials Project"}, "values": {"curie_temperature_K": null, "mean_field_temperature_K": null, "curie_weiss_temperature_K": 6.8, "model_keeps_the_order": false, "magnon_bandwidth_meV": null, "mean_spins_with_what_they_induce_μB": {"Ni": 2.0}, "chief_couplings": [{"pair": "Ni–Ni", "distance_Å": 3.19, "neighbours": 2, "J_meV": 0.94}, {"pair": "Ni–Ni", "distance_Å": 5.27, "neighbours": 2, "J_meV": -0.03}, {"pair": "Ni–Ni", "distance_Å": 5.43, "neighbours": 2, "J_meV": -0.04}, {"pair": "Ni–Ni", "distance_Å": 6.18, "neighbours": 2, "J_meV": 0.01}]}, "ground_state": {"method": "r²SCAN+U", "program": "dft", "energy_above_hull_meV_per_atom": 114, "magnetic_order": "ferromagnetic", "kind_of_order_is_decided_in_this_method": false}, "notes_on_the_results": {"notes": ["They are fitted to E = −Σ J e·e over pairs of unit vectors, so a positive J favours parallel spins. There are 5 couplings, out to 9.8 Å, which take in those of longer bonds. Of the couplings, 1 is too small to tell from none, and taken as none. The fit misses the energies by 0.01 meV per spin, where those energies span 1.9 meV per spin.", "All of one atom's couplings add up to: Ni +1.76 meV.", "Cooled in UppASD, the model ends in a spiral or canted state, 0.03 meV per spin below this order. That gain is 3.0% of the cooled state's energy. In that state the Ni–Ni pairs at 5.27 Å that are parallel in this order have a mean cosine of −1.00, and the Ni–Ni pairs at 6.18 Å that are parallel in this order have a mean cosine of −1.00.", "In a classical Monte Carlo (UppASD) the cooled state orders at 0.83 K, against 7.0 K in mean field. Since that state isn't the collinear order that was calculated, neither of its temperatures is given as a value. In one direction its order has next to no stiffness, since its layers or chains are hardly coupled or since couplings cancel, and a lone layer or chain of such spins never quite orders. So the Monte Carlo's figure is only an estimate: the temperature at which the order spreads across the finite sample that was simulated, or across one of its layers. Whether and where the real crystal orders would depend on its anisotropy and on quantum fluctuations, which are left out.", "The remaining notes are on the crystal's structure and ground state.", "The magnetic order is undecided, since the lowest states are too close to rank with confidence.", "The gap depends on the order: in r²SCAN+U and on the same k-points, another state, with opposed spins and no net moment, has a gap that is 0.10 eV wider."]}, "run_times": {"this_property": ["r²SCAN+U single point, 13 runs (spin-polarised): from 11 s (26 atoms, 36 k-points) to 31 s (52 atoms, 24 k-points) on 16 vCPUs (AMD EPYC), summing to 4.8 min.", "UppASD, classical Heisenberg Monte Carlo temperature scan with the model's ground state (2 spins and 8 couplings per cell, supercells of some thousands of spins): 32 s on 16 vCPUs (Intel Xeon).", "Together these used 85 vCPU-minutes."]}}